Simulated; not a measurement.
{"property": "migration barrier, by several methods", "host": "HfZrO4", "host_structure": "ordered ferroelectric", "defect": "interstitial H", "charge": 1, "unpaired_electrons": 0, "definition": "The highest point of the lowest path that was found on which the guest can travel without end in at least one direction, counted from the defect's lowest form (a form is a relaxed local minimum), at a fixed charge and spin. As for diffusion in equilibrium, the path needn't pass through that form, though a guest that starts there has to get out of it first. The guest may take a host atom's site while that atom stays beside it (within 3.3 Å for the lowest form, unless the path has a lower one, and about 4.7 Å on the way, or 0.3 Å more in the larger cell). It leaves out the energy to form the defect, and any trapping at others. That path is r²SCAN's, for travel within the (0 1 0) plane, to within about 0.05 eV. A rough first look in r²SCAN tried the charges +1 and −1. This one was taken as the lowest of those over part of the gap. It needn't be the stable one at a given Fermi level.", "in_every_method": "The structures are r²SCAN's, in fixed supercells on the host's r²SCAN lattice, and the other methods' values are at those. A method shares the doubts of those that it builds on. There is no zero-point, thermal or spin–orbit term, and the two functionals have no added dispersion term. The values are for supercells with no spin polarisation, and a state with opposite moments on two parts of the defect can be lower. A charged cell has a uniform background, and no correction, which would nearly cancel in a barrier.", "check_against_measurements": "The only measured barriers of interstitials in oxides were of H, Li and He in TiO₂, SnO₂ and In₂O₃. The methods agreed far better with each other than with those. The search can miss a lower form or path, which no later method would mend, and a measured barrier can include trapping or be along a harder direction.", "methods": [{"method": "r²SCAN", "program": "dft", "how": "Plane-wave PAW DFT, on the host's r²SCAN lattice, with the supercell fixed and all atoms free. Forms were relaxed from many starts and joined by climbing-image elastic bands, in r²SCAN at 420 eV, in 96 sites with one mean-value k-point. The search then went on from its low forms and hops in 240 sites with the Γ point. In all it took 112 relaxations and 95 bands in r²SCAN. r²SCAN's barrier is from single points on the deciding structures, at 520 eV with one mean-value k-point. Those runs were made earlier, and aren't among the times below.", "known_error": "It missed 5 measured barriers in oxides by 0.42 eV on average (at worst 1.16 too low).", "barrier_eV": 0.83}, {"method": "HSE06", "program": "dft", "how": "r²SCAN's value, plus the change from r²SCAN to HSE06 in self-consistent single points, in 96 sites at 520 eV with one mean-value k-point.", "known_error": "It missed 5 measured barriers in oxides by 0.44 eV on average (at worst 1.17 too low).", "barrier_eV": 0.85}, {"method": "RPA+ on r²SCAN's orbitals", "program": "dft", "how": "r²SCAN's value, plus the change from r²SCAN to exact exchange with random-phase correlation and a local short-range correction, evaluated once on r²SCAN's orbitals. That is for the whole cell of 96 sites at 500 eV, without the cores' correlation, at the one k-point (½, ½, 0).", "known_error": "It missed 5 measured barriers in oxides by 0.47 eV on average (at worst 1.16 too low). Another k-point moved its change by up to 0.24 eV in a test with a small gap, and by 0.03 or less in four others.", "barrier_eV": 0.88, "each_run_with_its_scf": ["39.2 minutes on 32 vCPUs, with 34 GiB", "42.5 minutes on 32 vCPUs, with 34 GiB"]}, {"method": "RPA+ on HSE06's orbitals", "program": "dft", "how": "HSE06's value, plus the change from HSE06 to exact exchange with random-phase correlation and a local short-range correction, evaluated once on HSE06's orbitals. That is for the whole cell of 96 sites at 500 eV, without the cores' correlation, at the one k-point (½, ½, 0).", "known_error": "It missed 5 measured barriers in oxides by 0.47 eV on average (at worst 1.16 too low). Other k-points moved its change by up to 0.05 eV in five hops in Si and Ge.", "barrier_eV": 0.88, "each_run_with_its_scf": ["52.5 minutes on 60 vCPUs, with 48 GiB", "66.6 minutes on 60 vCPUs, with 48 GiB"]}, {"method": "CCSD(T) embedded in RPA+", "program": "dft", "how": "The value in RPA+ on HSE06's orbitals, plus the change when coupled cluster with singles, doubles and perturbative triples replaces it for 54 electrons on and around 1 H, 4 O and 1 Hf, in the same cell and at the same k-point. It keeps about 8 to 11 virtual natural orbitals for each occupied one, with an MP2 correction for more. The rest of the crystal stays in RPA+.", "known_error": "It missed 5 measured barriers in oxides by 0.46 eV on average (at worst 1.13 too low). A larger region or more virtual orbitals moved it by up to 0.03 eV in five simple closed-shell hops.", "barrier_eV": 0.89, "each_run_with_its_scf_and_rpa": ["155.1 minutes on 60 vCPUs, with 48 GiB", "102.6 minutes on 60 vCPUs, with 48 GiB"]}], "warnings_in_those_runs": {"correlation_precision": "With these settings, the correlated method runs partly below double precision."}, "structures": {"about": "r²SCAN's places in the smaller cell, in Å, of the atoms near the change, at the minimum and then at the saddle, where like atoms are paired by nearness. The saddle needn't lie beside the minimum, so the arrows needn't show a single hop, and an atom's periodic image may be nearer to the guest than the place that is shown. A star marks CCSD(T)'s region.", "unit_cell_ang": [[5.079, 0.0, 0.0], [0.0, 5.051, 0.0], [-0.016, 0.0, 5.266]], "supercell_ang": [[0.032, 0.0, -10.531], [0.016, -10.103, -5.266], [-10.141, 0.0, -5.266]], "atoms": ["H* 0.00 0.00 0.00 → 0.53 0.79 1.21", "O* -0.31 0.55 -0.74 → -0.40 0.63 -0.81", "O* -0.38 1.28 1.79 → -0.16 1.19 1.79", "O* 2.11 1.30 0.57 → 2.07 1.28 0.54", "O* -0.97 -1.37 1.08 → -0.97 -1.40 1.17", "Hf* 0.33 2.43 0.12 → 0.29 2.41 -0.08", "Hf 0.29 -0.42 2.73 → 0.30 -0.61 2.85", "O 1.54 -1.38 1.30 → 1.55 -1.42 1.33", "Zr -2.37 -0.48 -0.26 → -2.24 -0.42 -0.26", "O -0.98 -1.74 -1.53 → -0.96 -1.79 -1.49", "O 2.12 0.56 3.21 → 2.13 0.51 3.23", "O 1.55 -1.79 -1.33 → 1.57 -1.79 -1.30", "Hf 0.33 -0.48 -2.65 → 0.31 -0.43 -2.55", "Hf 0.29 -2.79 0.06 → 0.29 -2.78 0.07", "Zr 2.85 -0.41 -0.28 → 2.85 -0.43 -0.27", "Zr 2.83 2.26 2.37 → 2.80 2.24 2.36", "O 2.13 0.54 -2.07 → 2.13 0.56 -2.07", "O 1.55 3.67 1.32 → 1.53 3.64 1.27", "O -0.98 3.69 1.16 → -1.00 3.57 1.11", "O -2.95 1.27 0.57 → -2.92 1.30 0.59"]}, "run_times": ["r²SCAN single point, in the DFT code, 2 runs (97 atoms): 14 to 15 s each on 16 vCPUs (AMD EPYC).", "HSE06 single point, in the DFT code, 2 runs (97 atoms): 58 to 65 s each on 16 vCPUs (AMD EPYC).", "RPA+ single point on r²SCAN's orbitals, in the DFT code, 2 runs (97 atoms): 2,351 to 2,549 s each on 32 vCPUs (AMD EPYC).", "RPA+ single point on HSE06's orbitals, in the DFT code, with no result, 2 runs (97 atoms): 872 to 1,034 s each on 32 vCPUs (AMD EPYC).", "RPA+ single point on HSE06's orbitals, in the DFT code, 2 runs (97 atoms): 3,155 to 3,996 s each on 60 vCPUs (Intel Xeon).", "CCSD(T) within RPA+ single point on HSE06's orbitals, in the DFT code, with no result, 2 runs (97 atoms): 976 to 1,021 s each on 32 vCPUs (AMD EPYC).", "CCSD(T) within RPA+ single point on HSE06's orbitals, in the DFT code, 2 runs (97 atoms): 6,158 to 9,308 s each on 60 vCPUs (Intel Xeon)."]}